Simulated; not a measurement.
{"formula": "BaCuTeF", "space_group": "P4/nmm", "property": "effective masses", "method": {"name": "r²SCAN without spin–orbit coupling or phonons, as the bare bands' conductivity masses, averaged over each edge's carriers at 300 K", "program": "The DFT code and BoltzTraP2 26.3.1", "known_error": "In our tests against HSE06 with spin–orbit coupling, r²SCAN's mean masses were 8% off for the electrons of 12 semiconductors and 13% off for the holes of nine, which were mostly too light."}, "notes": ["A carrier's mass is the harmonic mean over directions.", "The distance to the next band is the least at one k-point, among the states within 0.1 eV of the edge.", "Spin–orbit coupling on its heavy atoms can change the masses markedly.", "Spin–orbit coupling splits a degenerate valence top, and can make the holes' density-of-states mass lighter.", "Values are capped at 50 mₑ. A heavier mass is only rough, and the interpolation's noise can make it far too light.", "The remaining notes are on the crystal's structure and ground state.", "r²SCAN puts Cu's and Ag's filled d levels too high, so such a compound's gap is typically 0.6 to 1.1 eV too narrow, and can close.", "With spin–orbit coupling a gap in r²SCAN is usually too narrow, so it needn't be nearer the real one than the gap without."], "values": {"electron_mass_mₑ": 0.34, "electron_masses_by_direction_mₑ": {"in the ab plane": 0.25, "along c": 1.4}, "electron_density_of_states_mass_mₑ": 0.44, "effective_density_of_conduction_states_at_300_K_per_cm3": 7.2e+18, "conduction_bottom_at": "Γ", "distance_to_the_next_conduction_band_eV": 0.74, "hole_mass_mₑ": 0.77, "hole_masses_by_direction_mₑ": {"in the ab plane": 0.51, "along c": "over 50"}, "hole_density_of_states_mass_mₑ": 2.9, "effective_density_of_valence_states_at_300_K_per_cm3": 1.2e+20, "valence_top_at": "Γ", "distance_to_the_next_valence_band_eV": 0.0}, "structure": {"origin_choice": 2, "cell": {"a": 4.42, "c": 9.425}, "sites": [["Ba", "2c", 0.25, 0.25, 0.3433], ["Cu", "2a", 0.75, 0.25, 0], ["Te", "2c", 0.25, 0.25, 0.84], ["F", "2b", 0.75, 0.25, 0.5]], "relaxed_in": "r²SCAN", "starting_structure": "a calculated one from the Materials Project"}, "ground_state": {"method": "r²SCAN", "program": "dft", "energy_above_hull_meV_per_atom": 0, "magnetic_order": "none"}, "notes_on_the_results": {"notes": ["Holes, whose edge lies at Γ: 0.51 mₑ in the ab plane and 110 along c, with a harmonic mean of 0.77. Their density-of-states mass, with all bands and valleys, is 2.90 mₑ. Two bands meet at the edge."]}, "run_times": {"this_property": ["r²SCAN single point with band energies, 3 runs (8 atoms, 75 k-points): from 4 s (bands at 40 k-points) to 10 s (bands at 81 k-points) on 4 vCPUs (AMD EPYC), summing to 18 s.", "r²SCAN single point with band energies, 4 runs (8 atoms, 75 k-points): from 7 s to 18 s (both of those: bands at 320 k-points) on 16 vCPUs, summing to 51 s.", "BoltzTraP2, band interpolation and Boltzmann transport (8 atoms, 3 bands, 561 irreducible k-points): 16 s on 4 vCPUs (Intel Xeon).", "Together these used 16 vCPU-minutes."]}}